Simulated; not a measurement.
{"formula": "VBr2Cl", "space_group": "Cmcm", "property": "magnetic ground state among collinear orders", "method": {"name": "r²SCAN+U+rVV10 (U = 1 eV on V)", "program": "dft", "known_error": "On oxides and halides with a U in our tests, it told rightly whether a magnet has a net moment or is an antiferromagnet in 158 of 184, missed measured ordered moments by 0.3 μB on average, and gave an order to 10 of 11 that really have none. Its competing phases and elements may have used any of our builds. Put on one zero, their energies agreed within 0.13 meV per atom in nine of ten, but about one magnetic run in fifty ended in another state."}, "notes": ["The moments are spins alone, and a site's is that within a sphere whose radius is about 0.4 of its atom's shortest bond.", "In our tests on five chlorides and bromides, the gap in r²SCAN with a U was up to 1.5 eV too narrow."], "caution": "Some of these results are doubtful; see the notes after them.", "structure": {"cell": {"a": 11.293, "b": 6.262, "c": 6.092}, "sites": [["V", "4a", 0, 0, 0], ["Br", "8g", 0.1546, 0.1643, 0.25], ["Cl", "4c", 0, 0.7047, 0.25]], "relaxed_in": "r²SCAN+U+rVV10 (U = 1 eV on V)", "starting_structure": "a calculated one from the Open Quantum Materials Database"}, "values": {"magnetic_order": "antiferromagnetic", "kind_of_order_is_decided_in_this_method": true, "net_moment_μB_per_formula_unit": 0.0, "site_moments_μB": {"V": [1.73, -1.73]}, "list_of_orders": [{"order": "spins opposed in all of the V–V pairs at 3.07 Å, half at 6.25 Å and 3/4 at 6.44 Å", "energy_meV_per_magnetic_atom": -22}, {"order": "spins opposed in all of the V–V pairs at 3.07 Å, all at 6.25 Å and half at 6.44 Å", "energy_meV_per_magnetic_atom": -22}, {"order": "the ground state's order (spins opposed in all of the V–V pairs at 3.07 Å, none at 6.25 Å and all at 6.44 Å)", "energy_meV_per_magnetic_atom": -22}, {"order": "spins opposed in all of the V–V pairs at 3.07 Å, none at 6.25 Å and half at 6.44 Å", "energy_meV_per_magnetic_atom": -22}, {"order": "parallel spins", "energy_meV_per_magnetic_atom": 0}]}, "ground_state": {"method": "r²SCAN+U+rVV10", "program": "dft", "energy_above_hull_meV_per_atom": 39}, "notes_on_the_results": {"notes": ["By their coarse meshes of k-points, the list's energies can be several meV off.", "Spins are opposed in all of the V–V pairs at 3.05 Å. The spins form alternating (101) layers, 2.7 Å apart.", "This is the lowest state found from 13 collinear starts. The list's distances and energies, per V, are from rougher runs with fewer k-points, on the structure relaxed from parallel spins. With the two compared states relaxed and with the full k-points, this state lies 24 meV per V below parallel spins. The list leaves out further states, from −22 up.", "The electrons with a U may settle in several states, and this is the lowest that a search found in this cell. A run that starts from free atoms' orbitals, with high parallel spins, ends instead in another insulating state. That lies 28 meV per atom above the lowest state that a search of the orbitals finds, with both on a starting guess that a learned potential had relaxed and DFT hadn't."]}}